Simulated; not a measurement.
{"formula": "Cs3NaMo2O8", "space_group": "P-3m1", "property": "lattice thermal conductivity", "of": {"temperature_K": 600}, "method": {"name": "the phonons' Boltzmann equation with three-phonon, four-phonon and isotope scattering, and wave-like tunnelling between branches, on forces from r²SCAN", "program": "The DFT code, phono3py 4.13 and FourPhonon 1.3, with our own scripts for the force constants", "known_error": "In our tests near 300 K, some in PBEsol, crystals that were too anharmonic for this method or had imaginary modes came out at 0.3 to 4 times the measured value."}, "notes": ["The crystal is taken as perfectly ordered, and any mixing of its elements on one kind of site, as in a solid solution, would usually lower the conductivity, and greatly if their masses differ widely.", "An element's sites are numbered in the order in which the structure lists them.", "Wavevectors q are in the reciprocal axes of the conventional cell.", "The remaining notes are on the crystal's structure and ground state.", "In a wide-gap oxide of Ti, V, Nb, Ta, Mo or W, the gap in r²SCAN is typically 0 to 15% below the measured edge of absorption, by our tests."], "caution": "Some of these results are doubtful; see the notes after them.", "structure": {"cell": {"a": 6.336, "c": 8.24}, "sites": [["Cs", "1a", 0, 0, 0], ["Cs", "2d", "1/3", "2/3", 0.3304], ["Na", "1b", 0, 0, 0.5], ["Mo", "2d", "1/3", "2/3", 0.7642], ["O", "2d", "1/3", "2/3", 0.977], ["O", "6i", 0.1815, 0.8185, 0.6889]], "relaxed_in": "r²SCAN", "starting_structure": "a calculated one from the Open Quantum Materials Database"}, "values": {"conductivity_W_per_m_K": null}, "ground_state": {"method": "r²SCAN", "program": "dft", "energy_above_hull_meV_per_atom": 4, "magnetic_order": "none"}, "notes_on_the_results": {"notes": ["The conductivity isn't settled, since at 600 K the calculated widths of its phonons are on average 67.7% of their frequencies, counting none as over 100%, and we trust this perturbation theory only up to 8%. Without four-phonon scattering, whose calculated rates are unsure once they are so high, the mean width would be 21.2%. The fitted force constants give no imaginary phonon.", "The solution itself came to 0.85 W/(m K), as a mean over directions. That and the figures below may be far off, and count as no values. In our tests, crystals that were too anharmonic mostly came out at 0.4 to 0.9 times their measured conductivities, but CuI at 4 times. The force constants were fitted to the forces in 86 randomly displaced supercells, with Born charges found by perturbation theory with r²SCAN.", "By direction, the solution came to 0.80 W/(m K) in the plane of a and b, and 0.93 along c.", "The heat capacity is 1.88 MJ/(m³ K). In displacements as large as classical thermal motion's, the cubic forces are 23% of the harmonic ones. The strongest bonds set that figure, which says little of a loosely held atom. Over all the modes, most of which carry little heat, the phonons' widths are on average 67.7% of their frequencies, and would be 21.2% without four-phonon scattering. Four-phonon collisions make 81% of the scattering of those that carry the heat.", "Half of the heat is carried by phonons below 56 cm⁻¹, and nine tenths below 348, in a spectrum that reaches 931 and whose widest gap runs from 356 to 810. Half is carried by free paths of over 0.12 nm, in modes that hold 4.3% of the heat capacity. Half is carried by phonons that are faster than 1.3 km/s, and half by those that live longer than 0.11 ps. These medians follow whichever modes still carry the heat, so more scattering can raise them.", "By frequency, in steps of 100 cm⁻¹ from zero, the shares of the heat are 67, 7, 0, 18, 0, 0, 0, 0 and 8%, with 1% above 900. By branch, counted from the lowest at each wavevector, the first 6 carry 13, 14, 4, 5, 6 and 8%, and the other 36 together 50%.", "These are the 8 modes with the largest shares of the heat on this mesh of 567 wavevectors, each with its number of equivalent wavevectors, its frequency, speed and lifetime, and their joint share: branch 2 at q = (1/9, 0, 1/7), ×6, 20 cm⁻¹, 2.1 km/s, 0.60 ps, 3.3%; branch 1 at q = (1/9, 0, 0), ×6, 10 cm⁻¹, 1.4 km/s, 1.1 ps, 3.0%; branch 1 at q = (0, 1/9, 1/7), ×6, 15 cm⁻¹, 1.6 km/s, 0.84 ps, 2.6%; branch 1 at q = (0, 0, 1/7), ×2, 8 cm⁻¹, 1.4 km/s, 3.2 ps, 2.6%; branch 2 at q = (0, 0, 1/7), ×2, 8 cm⁻¹, 1.4 km/s, 3.2 ps, 2.6%; branch 2 at q = (1/9, 0, 0), ×6, 11 cm⁻¹, 1.6 km/s, 0.62 ps, 2.2%; branch 2 at q = (0, 1/9, 1/7), ×6, 20 cm⁻¹, 2.0 km/s, 0.43 ps, 2.1%; branch 1 at q = (1/9, 1/9, 0), ×6, 15 cm⁻¹, 1.2 km/s, 0.70 ps, 1.1%. The modes nearest Γ also stand for the longer waves that the mesh misses, so their shares, and those of the lowest frequencies, depend on the mesh. The four-phonon rates are sampled at random, so the lifetime and share of a mode that is scattered mostly that way can be far off.", "It would be 25% higher without four-phonon scattering, the same with one isotope of each element, and the same by relaxation times. Tunnelling between modes gives 98% of it, or 0.82 W/(m K), which is left out of the shares of the heat above. In grains of 100 nm, whose walls scatter every phonon, it is 0.85 W/(m K), or 100% as much. That includes 0.83 W/(m K) of tunnelling, which was calculated again with the walls' scattering added to the modes' widths. Of the heat in those grains, tunnelling aside, half is carried below 57 cm⁻¹ and nine tenths below 348, and the lowest three branches carry 31%. With tunnelling, the conductivity within such a grain is 0.80 W/(m K) along a, 0.80 along b and 0.93 along c. Tunnelling isn't calculated again for the mean values without four-phonon scattering and with one isotope of each element, but is held at 0.82 W/(m K).", "By the fitted force constants, the lowest optical mode at Γ is 33 cm⁻¹, moving the atoms mostly perpendicular to c, with 59% of its kinetic energy on Cs (57% on Cs1) and 35% on O (25% on O1 and 10% on O2); and the lowest mode of the waves that double the cell, at A, is 26 cm⁻¹, moving the atoms mostly perpendicular to c, with 80% of its kinetic energy on Cs (67% on Cs1 and 13% on Cs2) and 14% on O (12% on O2). Under 40 cm⁻¹ the fit can be off by tens of cm⁻¹, and can hide a weak instability. A mode can be low because its atoms are heavy, so these shares needn't show which atom is held most loosely.", "At 600 K its phonons are strongly damped. Heat then also shifts their frequencies, which is left out, and can change the value by a third or more. The widths and the four-phonon share may be too high, and the conductivity too low, since the crystal has stiff bonds, with phonons up to 931 cm⁻¹, and where such bonds swing, as in a molecular ion, this method can overstate four-phonon scattering.", "A separate calculation of its harmonic spectrum, by frozen waves, found no imaginary mode at its own wavevectors."]}, "run_times": {"this_property": ["Drawing of randomly displaced supercells: 2 s on 4 vCPUs (AMD EPYC).", "r²SCAN single point, 72 runs: from 7 s (42 atoms, 2×2×2 k-mesh) to 19 s (70 atoms, 2×2×2 k-mesh) on 16 vCPUs, summing to 12 min.", "r²SCAN single point, 18 runs: from 14 s (42 atoms, 4 k-points) to 23 s (70 atoms, 2 k-points) on 4 vCPUs (AMD EPYC), summing to 5.7 min.", "r²SCAN DFPT permittivity and Born charges with their ground state (14 atoms, 36 k-points, further k-points of its own for the field's response): 9 s on 16 vCPUs (AMD EPYC).", "phono3py and FourPhonon, phonon Boltzmann transport with three-phonon scattering and randomly sampled four-phonon processes, after a fit of force constants to given forces (14 atoms, 567 three-phonon q-points): 4.3 min on 16 vCPUs (AMD EPYC).", "Together these used 4.9 vCPU-hours."]}}